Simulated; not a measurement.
{"formula": "HgZnS2", "space_group": "P3m1", "property": "refractive index and optical absorption", "method": {"name": "r²SCAN by independent particles, moved to HSE06's gap, without excitons, local fields, phonons or spin–orbit coupling", "program": "dft", "known_error": "In our tests on 54 crystals with direct gaps over 1.2 eV, it missed the refractive index measured below the gap by 3% on average, while Abbe numbers were about a quarter too high, and absorption near the edge was often only half the measured."}, "notes": ["If p, d or f levels of Hg form a band edge, spin–orbit coupling mixes them, which can shrink the spread between polarisations.", "The onsets share the error of HSE06's gap. In our tests on 150 semiconductors to which it gave 1 to 4 eV, HSE06 missed the measured gap by 0.3 eV on average, and was up to about 1 eV too narrow in ionic ones."], "caution": "The crystal's structure or ground state is in some doubt; see the notes after the results.", "structure": {"cell": {"a": 3.967, "c": 6.634}, "sites": [["Hg", "1a", 0, 0, 0], ["Zn", "1b", "1/3", "2/3", 0.486], ["S", "1a", 0, 0, 0.3799], ["S", "1b", "1/3", "2/3", 0.8355]], "relaxed_in": "r²SCAN", "starting_structure": "a calculated one from the Open Quantum Materials Database"}, "values": {"refractive_index_at_long_wavelengths": 2.53, "electronic_permittivity": 6.4, "refractive_index_at_589_nm": 2.72, "refractive_index_at_589_nm_by_polarisation": {"across c": 2.61, "along c": 2.93}, "birefringence_at_long_wavelengths": 0.101, "birefringence_at_589_nm": 0.319, "abbe_number": null, "onset_of_direct_absorption_at_1_per_μm_eV": 1.46, "onset_above_band_gap_eV": 0.03, "onset_of_direct_absorption_at_10_per_μm_eV": 2.94, "direct_absorption_at_589_nm_per_μm": 5.5, "efficiency_of_an_ideal_solar_cell_0.5_μm_thick_by_direct_absorption_percent": 30.8}, "ground_state": {"method": "r²SCAN", "program": "dft", "energy_above_hull_meV_per_atom": 56, "magnetic_order": "none"}, "notes_on_the_results": {"notes": ["Every transition is moved up by 0.61 eV, which makes the least direct gap 1.43 eV, as in HSE06. That is also its band gap.", "The transition across r²SCAN's least direct gap, at Γ, is allowed: its Kane energy 2|p|²/m is 4.29 eV, as a mean over polarisations (6.4 across c and 0.00 along c). That is summed over the 2 transitions within about 0.03 eV of the lowest.", "Some polarisation reaches 1 per μm at 1.44 eV, and at 1.88 eV all of them do, a spread of 0.44 eV. By axis, it is first reached at 1.44 eV across c and 1.88 eV along c.", "Up to 8 eV, the mean ε₂, smoothed by 0.1 eV, has peaks of 7.2 at 5.3 eV and 11 at 6.7 eV.", "Light of 589 nm lies above the direct gap, so the index there is the real part of a complex one, which we haven't tested and which can change fast with the wavelength. The mean index doesn't rise from 656 nm to 486, where it is 2.74 and 2.69, so it has no Abbe number.", "Sunlight (AM1.5G) offers 31.8 mA/cm² above the band gap of 1.43 eV, of which a film 500 nm thick on a mirror, with no reflection at its front, absorbs 29.7. With only the radiative loss of a perfect absorber with that gap, a film's efficiency would be 30.8%.", "The remaining notes are on the crystal's structure and ground state.", "Another structure of this formula, one built by analogy in space group P-4m2, lies 22 meV per atom below the crystal.", "Without spin–orbit coupling, a narrow gap in r²SCAN of a compound of Sb, Te, Hg or Tl can be too wide as well as too narrow."]}, "run_times": {"this_property": ["HSE06 single point (4 atoms, 196 k-points): 10 s on 16 vCPUs (AMD EPYC).", "r²SCAN single point with independent-particle optics (4 atoms, 450 k-points, 40 bands, k·p interpolation between the k-points): 16 s on 4 vCPUs (AMD EPYC).", "r²SCAN single point with independent-particle optics (4 atoms, 450 k-points, 1 k-point for the optics, 7 empty bands): 11 s on 4 vCPUs (AMD EPYC).", "Together these used 4.5 vCPU-minutes."]}}